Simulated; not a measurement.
{"material": "amorphous SiO₂/largely crystalline HfO₂ with an oxide layer of 75% Sn and 25% Ca", "family": "dipole layers between amorphous silica and largely crystalline hafnia", "design": {"dopant": "Ca", "codopant": "Sn", "share": 75}, "added_cations_1e14_per_cm2": {"Ca": 1.81, "Sn": 5.44}, "method": "Learned potentials made this structure. NEP89 quenched the two films, and PET-MAD relaxed them, and then, with every mass set to 25 u, melted the middle of the stack at 5000 K, held it at 3200 K for 4.5 ps, cooled it to 1400 K in 9 ps and then to 100 K, and relaxed it. r²SCAN at 500 eV (PAW, Γ point, dipole correction) then relaxed it for up to 12 steps, towards 0.12 eV/Å. Atoms tagged 0 stayed where the potentials put them, and those tagged 2 moved as one body. The undoped stacks' and crystalline oxides' values were calculated beforehand in the DFT code, with the same PAW files. A threshold shift is the vacuum step of a blank, which is the same stack with a layer of HfO₂, less this stack's.", "check_against_measurements": "This method missed its check: for six elements, differences between mean shifts were 0.32 V off, where 0.25 was allowed and predicting no change gives 0.44. That supports a large change's direction, and not its size. The other quantities are unchecked. No measured shift was compared for Ca. No measured shift was compared for Sn.", "limits": "There is no silicon channel, gate metal or fixed charge, and the layer was put at the interface by hand. The potentials have no explicit long-range electrostatics. PET-MAD's energies favour large dipoles more than r²SCAN's do, so it probably exaggerates differences between layers. The slab's free faces can set its gap. The melt's height is fixed by an assumed volume for each oxide, which the added thickness mostly repeats.", "note": "This is one small glass. Its step scatters from glass to glass by 0.6 to 1.2 V, depending on the layer, so only the mean of many is a prediction. A state's shares are as the DFT code divides it among the atoms, and another division would give other shares.", "zero_of_the_shifts": "The blank only adds HfO₂ to HfO₂, which should shift nothing, yet its vacuum step lies 0.26 ± 0.05 V from that of the stack with no layer, for an unknown cause. So the zero of these shifts is unsure by about that much, and those from the blank were mostly more negative than the measured ones. This layer's mean shift is negative from the blank and positive from the stack with no layer, so the calculation doesn't show which way it moves a threshold.", "threshold_shift_of_all_cells_V": {"mean": -0.205, "standard_error": 0.081, "cells": 120, "mean_from_the_stack_with_no_layer": 0.043}, "r2SCAN": {"vacuum_step_hafnia_less_silica_eV": -1.688, "slab_gap_eV": 2.551, "highest_filled_state_shares": {"O": 0.95, "Si": 0.05, "Hf": 0.0, "Sn": 0.0, "Ca": 0.0}, "lowest_empty_state_shares": {"O": 0.59, "Si": 0.01, "Hf": 0.04, "Sn": 0.35, "Ca": 0.0}, "threshold_shift_V": 0.168, "largest_force_left_eV_per_angstrom": 0.138, "dopants": {"Ca": {"effective_coordination_number": 4.22, "oxygen_bond_angstrom": 2.298, "share_of_its_oxygens_on_Si": 0.33, "share_of_its_oxygens_on_Hf": 0.67}, "Sn": {"effective_coordination_number": 4.46, "oxygen_bond_angstrom": 1.985, "share_of_its_oxygens_on_Si": 0.41, "share_of_its_oxygens_on_Hf": 0.45}}, "Si_O_Si_bridges": 42, "oxygens_on_one_Si": 12, "O_O_bonds": 0}, "structure_from_the_learned_potentials": {"cell_angstrom": [10.5, 10.5, 30.0], "elements": "O Si O Si O O O Si O O Si Si O O Si Si O Si O Si O O O O O O Si O O Si Si O Si O O O O O O O O O Si O Si Si Si Si O O O O O O O O Si Si O O O O Si Si O O Si O O O O Si O O Hf O Hf O O O O O O O Hf Hf O Hf O O O O O O O O O O O Hf O Hf O O O Hf Hf O Hf O Hf O O O O Hf O O O O O Hf Hf Hf O Hf O Hf O O O O O Hf Hf O Hf Hf Hf O Hf O Hf O O Sn Ca O Sn O O O Sn O O O O Sn Sn O Sn O O O Ca O", "tags": "1001101011100111000101100011100111001000000110010111100010001011001111101211211111111112221221112222222121112221222121212221111122212112222111221111111111111111111111", "positions_angstrom": [[5.825, 2.267, 13.948], [8.084, 5.656, 6.924], [2.458, 1.23, 8.12], [0.416, 1.48, 12.469], [4.117, 6.092, 10.23], [4.621, 7.228, 5.829], [2.431, 2.944, 10.178], [8.967, 0.831, 7.509], [3.846, 7.068, 12.604], [4.282, 10.322, 11.521], [2.832, 3.212, 11.711], [7.81, 8.662, 7.126], [7.625, 8.585, 8.759], [8.165, 7.02, 10.734], [3.097, 6.214, 11.473], [5.606, 10.464, 10.693], [8.011, 5.58, 8.553], [2.859, 3.557, 6.091], [8.404, 7.239, 6.597], [9.93, 4.709, 14.573], [5.014, 1.647, 7.567], [6.535, 6.922, 14.941], [9.698, 2.447, 12.02], [6.356, 9.006, 6.494], [0.539, 3.223, 8.289], [4.599, 8.04, 8.293], [5.762, 3.38, 12.734], [9.143, 4.562, 10.622], [4.728, 10.346, 14.52], [5.016, 5.669, 6.243], [3.93, 6.607, 8.719], [6.729, 9.346, 11.199], [1.231, 7.392, 9.522], [2.572, 4.795, 12.004], [9.648, 1.973, 6.56], [4.716, 5.544, 7.821], [0.716, 0.42, 11.215], [10.43, 6.488, 9.277], [6.643, 5.344, 6.159], [5.637, 10.237, 9.082], [2.336, 6.854, 8.477], [2.965, 3.714, 7.703], [6.07, 1.26, 8.714], [7.218, 3.337, 12.03], [4.116, 9.301, 15.663], [10.417, 3.417, 6.77], [4.815, 8.59, 6.763], [7.886, 8.582, 10.356], [9.85, 0.458, 8.803], [9.263, 9.332, 10.748], [0.944, 5.319, 14.498], [1.823, 2.318, 12.598], [1.852, 7.196, 11.042], [3.967, 4.629, 5.496], [7.546, 1.38, 8.067], [0.984, 8.976, 9.368], [4.804, 1.464, 14.88], [3.644, 0.997, 6.978], [3.87, 9.921, 6.548], [9.304, 4.615, 6.539], [4.401, 2.942, 11.942], [1.226, 3.705, 5.788], [8.958, 5.932, 9.811], [8.773, 3.779, 11.984], [8.76, 9.914, 6.721], [3.258, 1.998, 5.732], [10.469, 10.093, 10.012], [3.738, 7.976, 14.869], [6.077, 1.589, 10.341], [5.296, 1.499, 16.459], [0.134, 0.67, 13.84], [2.073, 2.758, 8.655], [1.667, 2.529, 20.825], [3.245, 9.133, 22.682], [8.49, 3.656, 19.048], [1.428, 5.21, 20.476], [1.492, 8.019, 22.967], [3.512, 0.028, 18.57], [3.314, 2.025, 15.102], [10.103, 5.046, 18.519], [9.996, 10.277, 18.742], [6.599, 7.631, 18.686], [1.778, 3.564, 17.026], [5.015, 5.252, 20.698], [3.228, 1.089, 20.368], [3.196, 6.491, 20.34], [6.549, 2.355, 18.831], [10.243, 0.106, 24.07], [8.492, 4.204, 24.496], [4.991, 4.203, 24.504], [8.524, 5.228, 20.521], [8.494, 1.398, 24.445], [1.495, 9.458, 24.494], [4.976, 2.529, 20.835], [6.889, 10.264, 18.595], [1.491, 7.66, 20.865], [10.242, 9.133, 22.681], [8.491, 9.455, 24.496], [4.992, 6.646, 24.446], [3.244, 5.353, 24.072], [10.24, 1.356, 22.486], [3.245, 0.102, 24.073], [1.49, 6.647, 24.439], [8.333, 2.524, 20.764], [1.489, 1.399, 24.443], [10.309, 1.008, 20.354], [10.286, 6.37, 20.435], [8.417, 7.762, 20.787], [6.743, 0.104, 24.072], [3.245, 3.884, 22.681], [8.491, 2.768, 22.97], [8.443, 10.451, 20.689], [6.739, 3.884, 22.683], [3.244, 1.356, 22.49], [4.993, 9.454, 24.5], [1.524, 3.75, 19.105], [6.737, 6.607, 22.49], [3.395, 7.813, 18.844], [6.74, 9.135, 22.68], [1.543, 0.008, 20.379], [10.242, 6.606, 22.486], [8.491, 8.019, 22.97], [6.741, 5.352, 24.074], [4.907, 9.062, 19.093], [5.064, 7.782, 20.79], [8.569, 9.043, 19.172], [5.254, 8.986, 16.832], [2.732, 1.446, 16.943], [1.495, 4.205, 24.496], [3.244, 6.607, 22.489], [4.996, 1.397, 24.448], [10.176, 7.655, 18.874], [8.494, 6.644, 24.44], [4.965, 3.854, 19.278], [6.756, 6.306, 20.371], [10.244, 3.882, 22.681], [4.993, 8.016, 22.971], [1.494, 2.768, 22.969], [10.244, 5.353, 24.069], [6.701, 4.879, 18.774], [6.749, 1.076, 20.454], [3.262, 2.471, 18.776], [4.992, 2.766, 22.973], [6.741, 1.358, 22.488], [5.579, 4.891, 13.198], [7.127, 1.253, 17.153], [3.006, 9.259, 12.76], [4.069, 5.235, 15.676], [2.184, 5.199, 16.026], [10.317, 2.606, 19.141], [8.622, 8.111, 17.011], [0.859, 1.03, 16.832], [6.765, 7.671, 16.661], [8.213, 0.308, 15.79], [2.805, 9.965, 16.258], [8.558, 2.618, 17.191], [10.054, 3.155, 14.878], [9.969, 6.559, 17.149], [9.874, 1.392, 15.615], [3.322, 5.002, 18.842], [4.791, 6.341, 14.214], [9.135, 4.832, 13.17], [5.034, 10.449, 20.594], [9.097, 5.551, 15.716], [1.55, 9.114, 18.423], [1.395, 6.822, 16.882]]}, "structure_after_r2SCAN": {"cell_angstrom": [10.5, 10.5, 30.0], "elements": "O Si O Si O O O Si O O Si Si O O Si Si O Si O Si O O O O O O Si O O Si Si O Si O O O O O O O O O Si O Si Si Si Si O O O O O O O O Si Si O O O O Si Si O O Si O O O O Si O O Hf O Hf O O O O O O O Hf Hf O Hf O O O O O O O O O O O Hf O Hf O O O Hf Hf O Hf O Hf O O O O Hf O O O O O Hf Hf Hf O Hf O Hf O O O O O Hf Hf O Hf Hf Hf O Hf O Hf O O Sn Ca O Sn O O O Sn O O O O Sn Sn O Sn O O O Ca O", "tags": "1001101011100111000101100011100111001000000110010111100010001011001111101211211111111112221221112222222121112221222121212221111122212112222111221111111111111111111111", "positions_angstrom": [[6.062, 3.126, 14.152], [8.084, 5.656, 6.924], [2.458, 1.23, 8.12], [0.515, 1.519, 12.463], [4.098, 6.214, 10.283], [4.621, 7.228, 5.829], [2.554, 2.905, 10.158], [8.967, 0.831, 7.509], [3.546, 7.095, 12.772], [4.308, 10.334, 11.546], [2.939, 3.235, 11.69], [7.81, 8.662, 7.126], [7.625, 8.585, 8.759], [8.168, 7.021, 10.734], [3.027, 6.252, 11.509], [5.622, 10.479, 10.696], [8.011, 5.58, 8.553], [2.859, 3.557, 6.091], [8.404, 7.239, 6.597], [10.117, 4.818, 14.574], [5.014, 1.647, 7.567], [6.787, 6.885, 15.016], [9.787, 2.502, 12.076], [6.356, 9.006, 6.494], [0.539, 3.223, 8.289], [4.599, 8.04, 8.293], [5.882, 3.793, 12.667], [9.274, 4.609, 10.637], [5.515, 11.06, 14.628], [5.016, 5.669, 6.243], [3.93, 6.607, 8.719], [6.746, 9.36, 11.196], [1.223, 7.393, 9.51], [2.534, 4.788, 11.921], [9.648, 1.973, 6.56], [4.716, 5.544, 7.821], [0.728, 0.432, 11.211], [10.43, 6.488, 9.277], [6.643, 5.344, 6.159], [5.637, 10.237, 9.082], [2.336, 6.854, 8.477], [2.965, 3.714, 7.703], [6.07, 1.26, 8.714], [7.301, 3.496, 11.948], [4.778, 9.834, 15.428], [10.417, 3.417, 6.77], [4.815, 8.59, 6.763], [7.896, 8.585, 10.353], [9.85, 0.458, 8.803], [9.276, 9.33, 10.75], [1.107, 5.468, 14.367], [1.966, 2.282, 12.567], [1.781, 7.205, 11.039], [3.967, 4.629, 5.496], [7.546, 1.38, 8.067], [0.984, 8.976, 9.368], [5.198, 2.115, 15.03], [3.644, 0.997, 6.978], [3.87, 9.921, 6.548], [9.304, 4.615, 6.539], [4.518, 3.114, 12.046], [1.226, 3.705, 5.788], [8.969, 5.944, 9.806], [8.879, 3.849, 11.999], [8.76, 9.914, 6.721], [3.258, 1.998, 5.732], [10.476, 10.096, 10.008], [4.575, 8.649, 14.368], [6.078, 1.602, 10.338], [5.641, 2.153, 16.626], [0.29, 0.728, 13.86], [2.073, 2.758, 8.655], [2.017, 2.826, 20.86], [3.57, 9.409, 22.713], [8.83, 3.908, 19.092], [1.74, 5.491, 20.494], [1.817, 8.295, 22.999], [3.766, 0.243, 18.544], [3.645, 2.489, 15.19], [10.42, 5.298, 18.558], [10.301, 10.534, 18.79], [6.883, 7.883, 18.68], [2.071, 3.786, 17.046], [5.347, 5.51, 20.729], [3.536, 1.359, 20.393], [3.526, 6.739, 20.368], [6.923, 2.626, 18.928], [10.568, 0.382, 24.102], [8.816, 4.48, 24.528], [5.315, 4.479, 24.535], [8.843, 5.49, 20.561], [8.819, 1.674, 24.476], [1.82, 9.734, 24.525], [5.287, 2.791, 20.869], [7.19, 10.534, 18.623], [1.807, 7.951, 20.861], [10.567, 9.409, 22.712], [8.816, 9.731, 24.527], [5.317, 6.922, 24.478], [3.569, 5.629, 24.104], [10.564, 1.632, 22.517], [3.57, 0.378, 24.104], [1.814, 6.923, 24.47], [8.695, 2.762, 20.811], [1.813, 1.675, 24.474], [10.586, 1.278, 20.4], [10.594, 6.635, 20.458], [8.734, 8.033, 20.797], [7.068, 0.38, 24.104], [3.57, 4.16, 22.713], [8.816, 3.044, 23.002], [8.739, 10.688, 20.718], [7.064, 4.16, 22.714], [3.569, 1.632, 22.522], [5.318, 9.73, 24.531], [1.857, 4.019, 19.13], [7.062, 6.883, 22.522], [3.722, 8.041, 18.856], [7.065, 9.411, 22.712], [1.844, 0.302, 20.449], [10.567, 6.882, 22.517], [8.816, 8.295, 23.001], [7.066, 5.628, 24.106], [5.21, 9.32, 19.065], [5.39, 8.059, 20.802], [8.866, 9.298, 19.169], [5.678, 9.276, 16.73], [3.043, 1.67, 16.943], [1.82, 4.481, 24.527], [3.569, 6.883, 22.52], [5.321, 1.673, 24.48], [10.466, 7.891, 18.858], [8.819, 6.92, 24.471], [5.298, 4.107, 19.306], [7.068, 6.574, 20.396], [10.568, 4.158, 22.712], [5.317, 8.292, 23.003], [1.819, 3.044, 23.0], [10.568, 5.629, 24.101], [7.027, 5.151, 18.802], [7.059, 1.322, 20.504], [3.571, 2.708, 18.796], [5.316, 3.042, 23.004], [7.066, 1.634, 22.52], [5.688, 5.388, 12.755], [7.431, 1.539, 17.217], [2.9, 9.335, 12.704], [4.229, 5.687, 15.531], [2.378, 5.314, 15.858], [10.655, 2.856, 19.182], [8.906, 8.28, 16.986], [1.197, 1.124, 16.808], [7.048, 7.809, 16.649], [8.484, 0.526, 15.883], [3.391, 10.372, 15.983], [8.901, 2.849, 17.254], [10.394, 3.28, 14.904], [10.268, 6.757, 17.142], [10.17, 1.531, 15.655], [3.651, 5.242, 18.898], [5.048, 6.694, 14.062], [9.212, 4.855, 13.233], [5.33, 10.71, 20.571], [9.379, 5.665, 15.771], [1.83, 9.334, 18.652], [1.67, 6.959, 16.763]]}, "run_times": ["melt and quench of 2 cells with the learned potential PET-MAD, 64 runs (166 atoms): 2,030 to 5,473 s each on 4 vCPUs (AMD EPYC, Intel Xeon).", "r²SCAN relaxation, 126 runs (166 atoms): 122 to 878 s each on 16 vCPUs (AMD EPYC, Intel Xeon).", "HSE06 single point, 4 runs (166 atoms): 543 to 712 s each on 16 vCPUs (AMD EPYC, Intel Xeon)."]}